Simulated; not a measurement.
{"property": "cleavage", "host": "ZrAl3", "host_structure": "D0₂₃", "plane": "(0 0 1)", "series": ["The cleavage of D0₂₃ ZrAl3", "The cleavage of D0₂₃ crystals on (0 0 1)"], "definition": "The work of separation is the energy to part the crystal at a cut, per unit area, and so is the sum of the two new faces' energies. The rigid one moves the two sides apart with no atom relaxed, and the traction is its slope with the opening. The cut is the one with the lowest relaxed work that was found in the plane's own cell, and the lowest work also counts any wider cell that was searched. Griffith's toughness is the stress intensity at which a sharp mode-I crack on this plane releases the lowest work, by anisotropic elasticity in plane strain. It is given as a range over the directions of the crack's front. It leaves out lattice trapping and plastic flow, so a ductile metal's real toughness is far higher. The z axis is the plane's normal, so a slab's upper face is (0 0 1).", "method": "r²SCAN in VASP 6.6.1 (a patched build), on 16 atoms that are 17.2 Å thick, in a cell of 4.00 × 4.00 Å, with about 12.5 Å of vacuum once they're apart. The learned potential PET-MAD ranked 6 cuts of the plane's own cell, and searched the lowest for other forms, in 124 relaxations from shakes and bursts of heat. It searched 2 doubled cells and the 2×2 one likewise, for reconstructions and stepped cuts, in 524 more. r²SCAN then relaxed the starts that are listed, and every value and structure here is DFT's. No atom was added or removed, and a reconstruction of a longer period would be missed. Proposed forms in which a layer peels off were left out, since in a metastable crystal they begin another phase. So were clean faces on which the search's heat or hard shakes had put an atom on another element's site, or sunk one metal below another, which takes diffusion. The slab's middle, with 4 of its atoms, was held as in the crystal. The rest was relaxed on 32 k-points, and the energy is on 98 k-points, with Methfessel–Paxton smearing of 0.2 eV and, where its faces differ, a dipole correction. A relaxation had that only if the slab has a gap and its two vacuum levels differ by over 1 eV. The closed cell has the same points in the plane, and its cut was opened by lengthening its third vector, with fewer points along that as it opens, which can move the curve's tail by up to 3% of the work. All values are from plane waves to 600 eV and the PAW datasets Zr_sv_GW and Al. Stresses were corrected for the basis's Pulay stress. Moments, parallel on each face, were tried on any d elements among the atoms that lose bonds. A magnetic state is given if it's over 4 meV lower, so where moments are just setting in, a traction can be too high by a few per cent of the peak. PBEsol, RPBE and r²SCAN+rVV10 repeated the key energies, and the traction at r²SCAN's peak, as single points on its structures, strained to their own lattices, but for r²SCAN+rVV10, which is on r²SCAN's. The other functionals had the starting moments of r²SCAN's magnetic states, and tried no others. Bader's charges are from critic2. Neighbours are listed out to 3.45 Å, or to 1.22 times the nearest one's distance if that is more, and gaps are those on the k-mesh. There is no spin–orbit coupling, zero-point motion or temperature.", "known_errors": "The main method missed its check against published measurements, most of them taken from abstracts or at second hand: Griffith's toughness was off by 64% (1.3 MPa√m) at the median of 12 measured planes of metallic crystals, and too low in 9, as plastic flow adds to the real one, and the order was right in 60% of the pairs whose measurements differ by over 30%. The plane of lowest toughness was one that is seen to cleave most readily in 36 of 47 crystals. In a sample of planes, a finer k-mesh or a thicker slab moved the work by under 1%, but by 3% where a face reconstructs deeply. Single points in a second code, our DFT code, on the same structures gave most works within 2%, and all within about 4%. With dispersion a slab still attracts its images: twice the vacuum raised such functionals' works by up to 0.013 J/m², which is 3% of a layered crystal's. A harder search of the wider cells was then added wherever a wider form competes, except in metallic elements, but such a plane may have a still lower one. The traction is that of the cut of the lowest rigid work, and on the learned potential another cut's peak is over 10% lower in 4% of planes.", "doubts": ["Some of these results are doubtful; see the notes after them."], "rigid_work_of_separation_J_per_m2": {"r2SCAN": 3.46, "PBEsol": 3.56, "RPBE": 2.98, "r2SCAN+rVV10": 3.8}, "relaxed_work_of_separation_J_per_m2": {"r2SCAN": 3.39, "PBEsol": 3.5, "RPBE": 2.93, "r2SCAN+rVV10": 3.73}, "agreement_on_the_lowest_work": "The methods span 0.8 J/m², or 24% of their mean size.", "peak_traction_GPa": {"r2SCAN": 21.2, "PBEsol": 21.1, "RPBE": 18.8, "r2SCAN+rVV10": 21.8}, "agreement_on_the_traction": "The methods span 3 GPa, or 14% of their mean size.", "opening_at_the_peak_r2SCAN_ang": 0.67, "Griffith_toughness_r2SCAN_MPa_sqrt_m": [0.86, 0.86], "stiffness_along_the_normal_r2SCAN_GPa": 224, "cut": {"bonds_broken_in_the_cell": "4 Al–Al of 2.93 Å, 4 Zr–Al of 3.02 Å", "outermost_atoms": "1 Al on the upper face and 2 Al on the lower", "gap_between_its_atomic_planes_ang": 2.14, "bonds_broken_per_nm2": 50.0, "rigid_work_per_broken_bond_r2SCAN_eV": 0.43}, "perfect_crystal_r2SCAN": {"space_group": "I4/mmm (139)", "conventional_cell_to_which_the_indices_refer": {"a_ang": 3.999, "c_ang": 17.208}, "atoms": [{"element": "Al", "neighbours_ang": "4 Al at 2.828, 4 Al at 2.929, 4 Zr at 3.017", "bader_charge_e": -0.23}, {"element": "Al", "neighbours_ang": "4 Zr at 2.830, 4 Al at 2.929, 4 Al at 2.944", "bader_charge_e": -0.25}, {"element": "Zr", "neighbours_ang": "4 Al at 2.830, 4 Al at 2.858, 4 Al at 3.017", "bader_charge_e": 0.81}, {"element": "Al", "neighbours_ang": "4 Al at 2.828, 4 Zr at 2.858, 4 Al at 2.944", "bader_charge_e": -0.33}]}, "rigid_opening_r2SCAN": {"columns": ["opening_ang", "energy_J_per_m2", "traction_GPa"], "rows": ["0 | 0.0 | -0.01", "0.15 | 0.077 | 9.67", "0.3 | 0.272 | 16.0", "0.45 | 0.54 | 19.5", "0.6 | 0.845 | 21.1", "0.67 | 0.992 | 21.2", "0.8 | 1.265 | 20.8", "1.05 | 1.757 | 18.6", "1.4 | 2.329 | 14.2", "1.9 | 2.884 | 8.29", "2.6 | 3.255 | 2.98", "3.6 | 3.412 | 0.72", "apart | 3.455 | –"]}, "starts_on_the_coarser_mesh_r2SCAN": [{"start": "the rigid cut", "work_J_per_m2": 3.42}, {"start": "the rigid cut", "cut": {"bonds_broken_in_the_cell": "4 Zr–Al of 2.86 Å, 4 Al–Al of 2.94 Å", "outermost_atoms": "1 Zr on the upper face and 2 Al on the lower", "gap_between_its_atomic_planes_ang": 2.04}, "work_J_per_m2": 3.86}, {"start": "a trial of moments", "work_J_per_m2": 3.39, "ended": "as the one given"}, {"start": "a shake of the best", "work_J_per_m2": 3.39}], "relaxed_slab_r2SCAN": {"work_function_eV": {"upper_face": 4.06, "lower_face": 4.21}, "moment_muB_per_cell": 0.24, "outermost_atoms_of_the_upper_face": [{"element": "Al", "depth_ang": 0.0, "moved_outwards_ang": -0.1, "moved_sideways_ang": 0.0, "neighbours_ang": "4 Zr at 2.829, 4 Al at 2.868", "bader_charge_e": -0.46, "moment_muB": 0.0}, {"element": "Zr", "depth_ang": 0.08, "moved_outwards_ang": -0.06, "moved_sideways_ang": 0.0, "neighbours_ang": "4 Al at 2.814, 4 Al at 2.829", "bader_charge_e": 0.8, "moment_muB": 0.12}, {"element": "Al", "depth_ang": 2.06, "moved_outwards_ang": 0.0, "moved_sideways_ang": 0.0, "neighbours_ang": "2 Zr at 2.814, 4 Al at 2.828, 2 Zr at 2.863, 2 Al at 2.868, 2 Al at 2.936", "bader_charge_e": -0.32, "moment_muB": 0.0}], "outermost_atoms_of_the_lower_face": [{"element": "Al", "depth_ang": 0.0, "moved_outwards_ang": -0.11, "moved_sideways_ang": 0.0, "neighbours_ang": "4 Al at 2.828, 2 Al at 2.893, 2 Zr at 2.948", "bader_charge_e": -0.1, "moment_muB": -0.01}, {"element": "Al", "depth_ang": 2.09, "moved_outwards_ang": -0.05, "moved_sideways_ang": 0.0, "neighbours_ang": "4 Zr at 2.829, 4 Al at 2.893, 4 Al at 2.920", "bader_charge_e": -0.3, "moment_muB": 0.0}, {"element": "Zr", "depth_ang": 2.17, "moved_outwards_ang": -0.01, "moved_sideways_ang": 0.0, "neighbours_ang": "4 Al at 2.829, 4 Al at 2.864, 4 Al at 2.948", "bader_charge_e": 0.81, "moment_muB": -0.01}], "structure": {"cell_ang": [[3.999, 0.0, 0.0], [0.0, 3.999, 0.0], [0.0, 0.0, 27.6]], "atoms_ang": ["Al -2.000 0.000 6.358", "Al 0.000 2.000 6.358", "Al 0.000 0.000 8.448", "Zr -2.000 2.000 8.525", "Al 0.000 -2.000 10.576", "Al 2.000 0.000 10.576", "Zr 2.000 -2.000 12.595", "Al 0.000 0.000 12.713", "Al 0.000 -2.000 14.854", "Al 2.000 0.000 14.854", "Al 2.000 -2.000 17.010", "Zr 0.000 0.000 17.111", "Al 2.000 -3.999 19.160", "Al 3.999 -2.000 19.160", "Zr 3.999 -3.999 21.140", "Al 2.000 -2.000 21.215"]}}, "notes_on_the_results": {"doubts": ["From either of two starts, a single point for PBEsol's value kept under half the moments of the state that it repeats, so it may be another magnetic state's.", "From either of two starts, a single point for RPBE's value kept under half the moments of the state that it repeats, so it may be another magnetic state's.", "r²SCAN gave the host's atoms at the faces moments of up to 0.12 μB, though the crystal isn't a magnet. It tends to overstate metals' magnetism."]}, "run_times": ["r²SCAN relaxation of the crystal, in VASP (8 atoms): 1,007 s on 32 vCPUs (Intel Xeon).", "a search of cuts and their faces on the learned potential PET-MAD, 2 runs (16 atoms): 352 to 613 s each on 16 vCPUs (AMD EPYC, Intel Xeon).", "r²SCAN relaxation of a slab, in VASP, 3 runs (16 atoms): 193 to 980 s each on 16 vCPUs (AMD EPYC).", "r²SCAN relaxation of a slab, from a shake, in VASP (16 atoms): 980 s on 16 vCPUs (AMD EPYC).", "r²SCAN single point of a slab, in VASP, 5 runs (16 atoms): 169 to 833 s each on 16 vCPUs (AMD EPYC, Intel Xeon).", "r²SCAN single point of the closed cell, in VASP (16 atoms): 136 s on 16 vCPUs (AMD EPYC).", "r²SCAN single point of a partly opened cut, in VASP, 11 runs (16 atoms): 87 to 473 s each on 16 vCPUs (AMD EPYC, Intel Xeon).", "PBEsol relaxation of the crystal, in VASP (8 atoms): 119 s on 32 vCPUs (AMD EPYC).", "PBEsol single point of the closed cell, in VASP (16 atoms): 53 s on 16 vCPUs (AMD EPYC).", "PBEsol single point of a slab, in VASP, 3 runs (16 atoms): 94 to 231 s each on 16 vCPUs (AMD EPYC, Intel Xeon).", "PBEsol single point of a partly opened cut, in VASP (16 atoms): 113 s on 16 vCPUs (AMD EPYC).", "RPBE relaxation of the crystal, in VASP (8 atoms): 197 s on 32 vCPUs (AMD EPYC).", "RPBE single point of the closed cell, in VASP (16 atoms): 72 s on 16 vCPUs (Intel Xeon).", "RPBE single point of a slab, in VASP, 3 runs (16 atoms): 93 to 287 s each on 16 vCPUs (AMD EPYC).", "RPBE single point of a partly opened cut, in VASP (16 atoms): 67 s on 16 vCPUs (AMD EPYC).", "r²SCAN+rVV10 single point of the closed cell, in VASP (16 atoms): 172 s on 16 vCPUs (Intel Xeon).", "r²SCAN+rVV10 single point of a slab, in VASP, 3 runs (16 atoms): 347 to 902 s each on 16 vCPUs (AMD EPYC).", "r²SCAN+rVV10 single point of a partly opened cut, in VASP (16 atoms): 169 s on 16 vCPUs (Intel Xeon).", "a search of faces in a wider cell on the learned potential PET-MAD, 3 runs (32 to 64 atoms): 318 to 1,354 s each on 16 vCPUs (AMD EPYC, Intel Xeon).", "r²SCAN phonons and stiffness of the unstrained crystal, in VASP (32 atoms): 8,121 s on 32 vCPUs (Intel Xeon)."]}